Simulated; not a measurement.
{"fragment": "cyclo[C(CH2CH3)(SiH3)CHCHCHCH]", "formula": "SiC7H12", "face": "NiSi₂(111)", "about": "Part of a network of reactions for the thermal atomic layer deposition of NiSi2 on itself. The slab was cut from the crystal at rev-vdW-DF2's lattice (a = 5.437 Å), and is 10.9 Å thick, with its lowest 50% of atoms held and Si outermost. In rev-vdW-DF2 it had the lowest surface energy of 18 endings of 9 low-index faces that aren't polar, each in its smallest cell, at chemical potentials midway between those of the film's equilibria with its two neighbouring solids. In rev-vdW-DF2's tests of this slab with Cl, CO and an adatom, a finer k-mesh than the energies' moved an energy of adsorption by up to 0.02 eV (2.5%), a wider cell (where the site was the same) by 0.009 eV (1.1%), and more held layers by 0.01 eV (1.2%), where the percentages are of those energies' mean size.", "method": "Plane-wave PAW DFT. rev-vdW-DF2 made the structures and vibrations, from starts that learned potentials proposed, and r²SCAN+rVV10, optB88-vdW and RPBE are single points on those structures. optB88-vdW is close kin to rev-vdW-DF2, so their agreement shows little, and RPBE has no dispersion, so it binds large fragments too weakly. A star marks what is adsorbed. Each fragment is alone in its cell on a clean face, where a film that grows is crowded and rough. Energies are electronic, with no zero-point energy unless they say so. The slab is Ni36Si72, with its lowest 54 atoms held, in a cell of 1.15 nm² by 30 Å, with a dipole correction. Its k-mesh is 2×2 shifted for structures and 3×3 shifted for energies, which are extrapolated from a Gaussian smearing of 0.2 eV. Each energy had a search for lower electronic states. rev-vdW-DF2's also tested for a magnet, and the other methods have spin only where it found one. Free molecules and solids were relaxed in rev-vdW-DF2 too, in cells and meshes of their own, and each method has one cutoff for them and the slab. Atoms count as bonded within 1.22 times the sum of their covalent radii plus 0.1 Å, and hollows of different stacking aren't told apart. Wavenumbers are with the slab held still, so by the reduced mass the stretch of a bond to one of its atoms is too low, by up to about half where that atom is much the lighter.", "search": "The learned potential PET-MAD relaxed 112 starts, which were made by bringing the free molecule down onto the face, so a form that lies behind a barrier isn't among them. It then tried 96 changes to the lowest. Another learned potential relaxed 144 more starts. DFT relaxed 5 of the proposed structures.", "known_errors": ["Against 9 binding energies of H, O and small molecules on Ru, Rh and Ir, derived from measurements, the mean absolute error was 0.33 eV (29% of the mean size) in rev-vdW-DF2, 0.49 (43%) in r²SCAN+rVV10, 0.33 (29%) in optB88-vdW and 0.29 (25%) in RPBE. In rev-vdW-DF2, all of them were too strong. RPBE's error is mostly that of NH₃ and two alkanes, which it binds too weakly or not at all. In rev-vdW-DF2, 7 differences between them of over 0.2 eV (0.61 on average) were 25% off, and 100% had the right sign. So rev-vdW-DF2 missed our pass mark (0.2 eV and 25%, with differences under 50% off and 85% right in sign). Trends between faces are barely tested. No measured case had a halogen, a precursor or a large ligand, or was on Mo or a compound.", "A random 75 early fragments were searched again, about three times as hard and from another seed. In rev-vdW-DF2 that found a state over 0.1 eV lower (3% of a mean formation energy) in 6 of them, by at most 0.8 eV. The larger ones among them had had about 50 to 65 starts on PET-MAD, where later ones have 112."], "adsorption_energy_eV": {"reaction": "cyclo[C(CH2CH3)(SiH3)CHCHCHCH](g) → cyclo[C(CH2CH3)(SiH3)CHCHCHCH]*", "rev-vdW-DF2": -0.87, "r²SCAN+rVV10": -0.97, "optB88-vdW": -0.97, "RPBE": 0.43, "range": "1.40 eV, 173% of their mean size (0.10 eV without RPBE)", "signs": "differ, but only by RPBE's"}, "formation_energy_eV": {"reaction": "7 CH4(g) + SiH4(g) → cyclo[C(CH2CH3)(SiH3)CHCHCHCH]* + 10 H2(g)", "rev-vdW-DF2": 6.35, "r²SCAN+rVV10": 7.19, "optB88-vdW": 6.21, "RPBE": 8.75, "range": "2.54 eV, 36% of their mean size (0.98 eV without RPBE)", "signs": "agree"}, "desorption": {"about": "Whole, by detailed balance with an ideal gas, assuming that every collision sticks with no barrier, on 15 sites a nm². It may react sooner. The adsorbate's atoms vibrate harmonically on a rigid slab, with imaginary modes and those under 50 cm⁻¹ raised to that, which understates the entropy of what is loosely bound.", "°C": [200, 300, 400], "rev-vdW-DF2_zero_point_change_on_adsorbing_eV": 0.0, "free_energy_of_adsorption_at_10_Pa_eV": {"rev-vdW-DF2": [0.57, 0.86, 1.15], "r²SCAN+rVV10": [0.46, 0.75, 1.05], "optB88-vdW": [0.46, 0.76, 1.05]}, "log10_rate_constant_per_s": {"rev-vdW-DF2": [9.9, 11.4, 12.4], "r²SCAN+rVV10": [8.7, 10.4, 11.6], "optB88-vdW": [8.8, 10.5, 11.6], "range": [1.2, 1.0, 0.8]}, "unbound_at_this_structure_or_too_weakly_bound_for_a_rate_in": ["RPBE"]}, "in_rev-vdW-DF2": {"bonded": "C to 1 Si (×2)", "bonds_to_the_slab_Å": {"C17–Si(s)": [1.97], "C19–Si(s)": [2.03]}, "own_bonds_Å": {"C1–C5": 1.53, "C5–C8": 1.54, "C8–Si9": 1.93, "Si9–H10": 1.49, "Si9–H11": 1.5, "Si9–H12": 1.49, "C8–C13": 1.5, "C13–C15": 1.34, "C15–C17": 1.5, "C8–C19": 1.56, "C17–C19": 1.58}, "bader_charge_e": -1.04, "bader_charges_e": {"C1": 0.01, "C5": 0.04, "C8": -0.59, "Si9": 2.62, "C13": -0.06, "C15": -0.05, "C17": -0.57, "C19": -0.51}, "work_function_eV": {"clean": 4.74, "with_it": 4.39}, "largest_move_of_a_slab_atom_Å": 0.3, "wavenumbers_cm-1": "40 53 77 114 126 147 162 194 220 244 262 323 338 408 459 529 588 629 643 697 741 751 787 843 845 893 914 917 925 940 984 1003 1025 1070 1071 1101 1120 1133 1164 1200 1252 1307 1319 1365 1416 1434 1440 1575 2142 2151 2169 2861 2870 2920 2929 2938 2982 3004 3071 3092", "poses_and_their_eV_above_it_on_the_structures_mesh": [["C to 1 Si (×2)", 0.0], ["C to 1 Si (×2)", 0.03], ["C to 1 Si (×2)", 0.05], ["C to 1 Si (×3); C to 1 Ni", 0.4]], "structure_Å": "C1 0.00 0.00 3.12; H2 0.41 0.30 4.10; H3 -0.89 0.61 2.93; H4 0.75 0.27 2.36; C5 -0.35 -1.48 3.08; H6 -0.91 -1.71 2.15; H7 -1.03 -1.73 3.91; C8 0.85 -2.44 3.13; Si9 1.91 -2.13 4.71; H10 2.55 -0.78 4.69; H11 1.04 -2.25 5.92; H12 2.99 -3.17 4.77; C13 0.47 -3.89 3.21; H14 -0.36 -4.24 3.83; C15 1.31 -4.69 2.53; H16 1.27 -5.78 2.51; C17 2.36 -3.90 1.81; H18 3.33 -3.96 2.35; C19 1.82 -2.41 1.90; H20 2.67 -1.72 2.06; Si(s) 2.79 -4.64 0.04; Si(s) 1.08 -1.68 0.16"}, "run_times": ["a search for a fragment's poses with the learned potential PET-MAD (128 atoms): 1,430 s on 16 vCPUs (AMD EPYC).", "relaxations with a learned potential, and not DFT (128 atoms): 24 s on one shared H100.", "rev-vdW-DF2 relaxation of a slab, 6 runs (108 to 128 atoms): 33 to 314 s each on 16 vCPUs (AMD EPYC, Intel Xeon).", "rev-vdW-DF2 single point on a slab, with a search for lower electronic states, 3 runs (108 to 128 atoms): 26 to 556 s each on 16 vCPUs (AMD EPYC).", "r²SCAN+rVV10 single point on a slab, with a search for lower electronic states, 2 runs (108 to 128 atoms): 154 to 624 s each on 16 vCPUs (AMD EPYC, Intel Xeon).", "optB88-vdW single point on a slab, with a search for lower electronic states, 2 runs (108 to 128 atoms): 47 to 85 s each on 16 vCPUs (AMD EPYC).", "RPBE single point on a slab, with a search for lower electronic states, 2 runs (108 to 128 atoms): 34 to 107 s each on 16 vCPUs (AMD EPYC, Intel Xeon).", "rev-vdW-DF2 force constants of an adsorbate by finite differences in the DFT code, 4 runs (128 atoms): 537 to 1,446 s each on 16 vCPUs (AMD EPYC, Intel Xeon)."]}